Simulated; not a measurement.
{"step": "Hf(CH3O)(MeCp)2(CH3)(NH2)* + H* → Hf(CH3O)(MeCp)2(NH2)* + CH4*", "abbreviations": {"MeCp": "methylcyclopentadienyl, C6H7"}, "face": "HfN(100)", "about": "Part of a network of reactions for the thermal atomic layer deposition of HfN on itself. The slab was cut from the crystal at rev-vdW-DF2's lattice (a = 4.529 Å), and is 6.9 Å thick, with its lowest 50% of atoms held and Hf and N outermost. In rev-vdW-DF2 it had the lowest surface energy of 6 endings with the film's own formula, of 6 low-index faces that aren't polar, each in its smallest cell. In rev-vdW-DF2's tests of this slab with Cl, CO and an adatom, a finer k-mesh than the energies' moved an energy of adsorption by up to 0.02 eV (1.1%), a wider cell (where the site was the same) by 0.01 eV (0.6%), and more held layers by 0.07 eV (3.0%), where the percentages are of those energies' mean size. Its low work function can bring the program's warning of density in the vacuum, but 7.5 Å more vacuum moved the energies of NH₃, NH₂ and Br by at most 0.001 eV (0.1% of their binding). Vibrations are taken on a rigid slab, so by the reduced mass the stretch of a bond to one of its N, other than H's, can be a quarter or more too low.", "method": "Plane-wave PAW DFT in our DFT code. rev-vdW-DF2 made the structures and vibrations, from starts that learned potentials proposed, and r²SCAN+rVV10, optB88-vdW and RPBE are single points on those structures. optB88-vdW is close kin to rev-vdW-DF2, so their agreement shows little, and RPBE has no dispersion, so it binds large fragments too weakly. A star marks what is adsorbed. Each fragment is alone in its cell on a clean face, where a film that grows is crowded and rough. Energies are electronic, with no zero-point energy unless they say so. The slab is Hf60N60, with its lowest 60 atoms held, in a cell of 1.54 nm² by 27.5 Å, with a dipole correction. Its k-mesh is 2×2 shifted for structures and 3×3 shifted for energies, which are extrapolated from a Gaussian smearing of 0.2 eV. Each energy had a search for lower electronic states. rev-vdW-DF2's also tested for a magnet, and the other methods have spin only where it found one. Wavenumbers are with the slab held still, so by the reduced mass the stretch of a bond to one of its atoms is too low, by up to about half where that atom is much the lighter. Reactants and products are each at their lowest found, and apart, from runs that aren't among those timed here. Atoms count as bonded within 1.22 times the sum of their covalent radii plus 0.1 Å, and hollows of different stacking aren't told apart.", "search": "The learned potential PET-MAD began 18 scans and 40 guesses with the bonds half made, and refined the lowest, which it also tried at 24 other places. Another learned potential climbed from 32 copies of the lowest tops. DFT tried 3 of the lowest paths, and a lower one may exist. Moves between sites and conformers are taken to be faster than the step. One calculator jumped between all these structures, which is the likely cause of any warning on its trajectory's energy.", "known_errors": ["Against 15 barriers of small molecules on Ru, Rh, Ir and NiAl, derived from measurements (three are those of functionals that match molecular beams, one of them RPBE), the mean absolute error was 0.41 eV (46% of the mean size) in rev-vdW-DF2, 0.50 (55%) in r²SCAN+rVV10, 0.35 (39%) in optB88-vdW and 0.16 (18%) in RPBE. On average rev-vdW-DF2 put the 7 from the gas 0.56 eV (77%) too low, the 5 splittings on the surface 0.29 eV (31%) too low and the 3 recombinations 0.28 eV (22%) too high. In rev-vdW-DF2, 29 differences between them of over 0.2 eV (0.87 on average) were 58% off, and 86% had the right sign. So rev-vdW-DF2 missed our pass mark (0.2 eV and 25%, with differences under 50% off and 85% right in sign). RPBE met it. Trends between faces are barely tested. No measured case had a halogen, a precursor or a large ligand, or was on Mo or a silicide.", "In all 26 whole reactions that were checked against tabulated enthalpies (of metal halides, carbonyls and RuO₄), all four methods put the way from the gaseous precursor to the film too far uphill, by a mean 1.6 to 1.9 eV a molecule (47% to 57% of the mean size). Their spread doesn't show this error, and how it's shared among the steps is unknown.", "A random 162 steps were searched again on PET-MAD alone, about three times as hard and from another seed. In rev-vdW-DF2 its top was over 0.1 eV lower (about 14% of a typical barrier) in 24, and that much higher in 11. Only 10 of the lower ones were converged saddles that lead to the products, and those were at most 0.5 eV lower.", "As a test of the program alone, VASP made r²SCAN+rVV10 single points on the same structures for 1099 steps of smaller fragments without spin. Its barriers differed from our DFT code's by a mean 0.004 eV (0.6% of their mean size), and by at most 0.03."], "outcome": "The top is a saddle that was converged on DFT's forces, with a negative curvature along its mode. DFT relaxations from its two sides gave the structures before and after it. Those could stop at 0.05 eV/Å, so either may be a shelf and no true minimum.", "top_above_the_reactants_eV": {"r²SCAN+rVV10": 2.21, "optB88-vdW": 2.03, "RPBE": 1.69}, "reaction_energy_eV": {"r²SCAN+rVV10": -0.76, "optB88-vdW": -0.8, "RPBE": -0.62, "signs": "agree"}, "rates": {"about": "By transition-state theory, at kT/h over the highest in free energy of the top and the two sides, with no tunnelling, diffusion or count of equivalent paths. Where two fragments meet, a constant is per site, and is to be multiplied by both coverages. The adsorbate's atoms vibrate harmonically on a rigid slab, with imaginary modes and those under 50 cm⁻¹ raised to that, which understates the entropy of what is loosely bound.", "°C": [200, 300, 400], "forward": {"rev-vdW-DF2_zero_point_change_to_the_top_eV": 0.0, "rev-vdW-DF2_prefactor_over_the_top_at_300_°C_per_s": "7.3e+12", "log10_rate_constant_per_s": {"rev-vdW-DF2": [-7.8, -4.1, -1.6], "r²SCAN+rVV10": [-10.8, -6.6, -3.7], "optB88-vdW": [-8.8, -5.0, -2.3], "RPBE": [-5.1, -2.0, 0.3], "range": [5.7, 4.6, 4.0], "range_without_RPBE": [3.0, 2.5, 2.1]}}, "backward": {"rev-vdW-DF2_zero_point_change_to_the_top_eV": -0.11, "rev-vdW-DF2_prefactor_over_the_top_at_300_°C_per_s": "1.6e+12", "log10_rate_constant_per_s": {"rev-vdW-DF2": [-17.4, -12.2, -8.6], "r²SCAN+rVV10": [-18.3, -13.0, -9.2], "optB88-vdW": [-16.8, -11.7, -8.2], "RPBE": [-11.2, -7.1, -4.2], "range": [7.1, 5.9, 5.0], "range_without_RPBE": [1.5, 1.3, 1.0]}}}, "in_rev-vdW-DF2": {"apart": {"Hf(CH3O)(MeCp)2(CH3)(NH2)*": "C to 1 Hf (×2); H to 1 Hf (×3); O to 1 Hf; N to 1 Hf", "H*": "H to 1 Hf", "Hf(CH3O)(MeCp)2(NH2)*": "Hf to 4 Hf and 1 N; C to 1 Hf (×2); O to 1 Hf; N to 1 Hf", "CH4*": "no bond to the slab"}, "along_the_path": {"before": {"eV_against_the_top_on_the_structures_mesh": -1.61, "parting_Hf1–C2_Å": 2.32, "forming_C2–H40_Å": 2.63, "bonded": "C to 1 Hf; H to 1 Hf (×2); O to 1 Hf; N to 1 Hf"}, "top": {"eV_against_the_top_on_the_structures_mesh": 0.0, "parting_Hf1–C2_Å": 2.6, "forming_C2–H40_Å": 1.38, "bonded": "Hf to 2 Hf; O to 1 Hf; N to 1 Hf"}, "after": {"eV_against_the_top_on_the_structures_mesh": -2.98, "parting_Hf1–C2_Å": 6.65, "forming_C2–H40_Å": 1.1, "bonded": "Hf to 4 Hf and 1 N; C to 1 Hf (×2); O to 1 Hf; N to 1 Hf"}}, "at_the_top": {"bonds_to_the_slab_Å": {"Hf1–Hf(s)": [3.61, 3.78], "O36–Hf(s)": [2.17], "N37–Hf(s)": [2.25]}, "own_bonds_Å": {"Hf1–C2": 2.6, "Hf1–C10": 2.58, "C6–C10": 1.5, "Hf1–C11": 2.55, "C10–C11": 1.42, "Hf1–C13": 2.51, "C11–C13": 1.42, "Hf1–C15": 2.49, "C13–C15": 1.43, "Hf1–C17": 2.52, "C10–C17": 1.42, "C15–C17": 1.42, "C19–C23": 1.5, "Hf1–C24": 2.7, "C23–C24": 1.41, "Hf1–C26": 2.61, "C24–C26": 1.44, "C26–C28": 1.43, "C23–C30": 1.42, "C28–C30": 1.4, "Hf1–O36": 2.15, "C32–O36": 1.42, "Hf1–N37": 2.31, "Hf1–H40": 1.95, "C2–H40": 1.38}, "bader_charge_e": -1.13, "bader_charges_e": {"Hf1": 1.99, "C2": -0.29, "C6": 0.04, "C10": -0.12, "C11": -0.15, "C13": -0.19, "C15": -0.17, "C17": -0.15, "C19": 0.03, "C23": -0.04, "C24": -0.2, "C26": -0.23, "C28": -0.08, "C30": -0.08, "C32": 0.5, "O36": -1.22, "N37": -1.3}, "work_function_eV": {"clean": 2.87, "with_it": 3.2}, "d_band_centre_of_the_bonded_atoms_when_clean_eV": 1.44, "largest_move_of_a_slab_atom_Å": 0.18, "wavenumbers_cm-1": "1088i 35 36 41 52 58 70 74 80 98 110 128 135 139 153 163 176 191 206 219 225 236 248 260 266 271 279 283 327 330 336 342 350 425 443 474 494 577 585 590 613 618 629 670 698 710 740 763 770 793 821 826 838 841 863 872 925 932 957 962 1002 1010 1013 1017 1022 1032 1042 1052 1056 1062 1116 1122 1141 1209 1224 1230 1235 1329 1355 1357 1361 1366 1369 1377 1391 1403 1407 1414 1428 1434 1439 1442 1449 1455 1477 1486 1493 1594 2785 2837 2865 2925 2940 2957 2983 2987 2994 2998 3018 3021 3083 3083 3096 3099 3105 3117 3130 3143 3269 3340", "structure_Å": "Hf1 0.00 0.00 3.21; C2 -1.43 -2.12 2.71; H3 -1.37 -2.41 3.77; H4 -2.48 -2.23 2.39; H5 -0.76 -2.84 2.19; C6 0.44 3.03 5.24; H7 1.20 2.51 5.85; H8 -0.08 3.73 5.91; H9 0.95 3.62 4.48; C10 -0.55 2.08 4.64; C11 -1.21 2.24 3.39; H12 -0.96 3.00 2.65; C13 -2.19 1.22 3.25; H14 -2.96 1.18 2.48; C15 -2.14 0.41 4.42; H16 -2.78 -0.44 4.65; C17 -1.12 0.94 5.26; H18 -0.84 0.56 6.25; C19 4.20 -0.63 4.92; H20 4.97 -1.24 5.42; H21 4.54 -0.50 3.87; H22 4.22 0.37 5.38; C23 2.85 -1.26 5.02; C24 1.62 -0.60 5.28; H25 1.55 0.39 5.73; C26 0.56 -1.58 5.21; H27 -0.41 -1.49 5.70; C28 1.18 -2.84 4.95; H29 0.67 -3.79 4.86; C30 2.56 -2.64 4.82; H31 3.30 -3.40 4.58; C32 2.52 1.86 2.81; H33 2.54 1.63 3.89; H34 2.56 2.95 2.66; H35 3.44 1.40 2.38; O36 1.37 1.31 2.19; N37 1.50 -1.43 2.21; H38 1.43 -2.31 2.74; H39 2.39 -1.05 2.56; H40 -1.31 -0.90 2.08; Hf(s) -1.92 0.46 -0.01; Hf(s) 1.14 1.27 0.03; Hf(s) 1.91 -1.84 0.03"}}, "notes": ["Whatever has over nine atoms other than H is in a wider cell than the rest. Each energy is taken against its own cell's clean slab.", "Past the top further bonds part, to give Hf(CH3O)(MeCp)(NH2)* + (MeCp)* + CH4*, so the path doesn't end at the equation's products, and any backward rate follows only from detailed balance."], "run_times": ["a search for a fragment's poses with the learned potential PET-MAD (159 atoms): 2,444 s on 16 vCPUs (AMD EPYC).", "a search for a step's saddles with the learned potential PET-MAD (160 atoms): 4,710 s on 16 vCPUs (Intel Xeon).", "rev-vdW-DF2 search for a saddle and its ends in our DFT code, with the learned potential PET-MAD choosing the steps, 2 runs (160 atoms): 2,321 to 12,602 s each on 16 vCPUs (AMD EPYC, Intel Xeon).", "rev-vdW-DF2 relaxation of a slab in our DFT code (120 atoms): 125 s on 16 vCPUs (AMD EPYC).", "a run of our DFT code that needed more memory, 2 runs (120 to 160 atoms): 329 to 345 s each on 16 vCPUs (AMD EPYC).", "rev-vdW-DF2 single point on a slab in our DFT code, with a search for lower electronic states, 2 runs (120 to 160 atoms): 1,102 to 1,258 s each on 32 vCPUs (Intel Xeon).", "r²SCAN+rVV10 single point on a slab in our DFT code, with a search for lower electronic states, 2 runs (120 to 160 atoms): 994 to 1,445 s each on 16 vCPUs (Intel Xeon).", "optB88-vdW single point on a slab in our DFT code, with a search for lower electronic states, 2 runs (120 to 160 atoms): 234 to 323 s each on 16 vCPUs (AMD EPYC, Intel Xeon).", "RPBE single point on a slab in our DFT code, with a search for lower electronic states, 2 runs (120 to 160 atoms): 226 to 540 s each on 16 vCPUs (Intel Xeon).", "rev-vdW-DF2 single point on a slab in our DFT code, with a search for lower electronic states (120 atoms): 122 s on 16 vCPUs (AMD EPYC).", "searches for saddles and their ends with a learned potential, and not DFT (160 atoms): 33 s on one shared H100.", "rev-vdW-DF2 force constants of an adsorbate by finite differences in our DFT code, 7 runs (160 atoms): 1,261 to 5,417 s each on 16 vCPUs (AMD EPYC, Intel Xeon)."]}